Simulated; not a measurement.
{"formula": "Zn3GaAlSe6", "space_group": "R3", "property": "point defect", "of": {"defect": "Al on Ga's site"}, "method": {"name": "r²SCAN supercell at one k-point, searched from several starting structures in PBEsol, corrected for its size, and set against HSE06's band edges", "program": "VASP 6.6.1, with our DFT code for the band edges and the permittivity, and pydefect 0.10.1 for the correction", "known_error": "This sort of defect wasn't checked systematically, but donors' levels deeper than 0.1 eV were 0.4 eV from measured ones on average, and anion vacancies' 0.6 eV, and localised holes were up to 0.8 eV too deep; formation energies were 0.5 eV off for Schottky and Frenkel pairs, nearly all in halides, and a like calculation of neutral oxygen vacancies was 0.8 eV off."}, "notes": ["Charges from +2 to −2 were calculated, in a supercell of 55 atoms whose images lie 10.2 Å apart. There, at one mean-value k-point, away from Γ, VASP relaxed 16 defect structures with PBEsol, and then, with r²SCAN, the best at each charge that the defect held. A relaxation stops, often at its first step in the second functional, once it is predicted to gain under 4 meV more in the first or 8 meV in the second, and that gain is counted. One that runs out of steps may have up to 50 meV left. The size correction (after Kumagai and Oba) uses a static permittivity of 9.0 to 9.7 by axis.", "The remaining notes are on the crystal's structure and ground state.", "The gap in r²SCAN is typically 20 to 30% too narrow, by our tests."], "caution": "Some of these results are doubtful; see the notes after them.", "values": {"host_band_gap_eV": 2.58, "stable_charges": [1, 0], "transition_levels": [{"charges": "+1/0", "above_valence_band_eV": 0.11, "below_conduction_band_eV": 2.48, "kind": "hole localised at the defect"}], "formation_energy_with_fermi_level_at_valence_band_top_eV": {"+1": -0.12, "0": -0.02, "-1": 2.87, "-2": 5.51}, "formation_energy_with_fermi_level_in_mid_gap_eV": -0.02, "growth_for_these_energies": {"favours_the_defect": "most", "chemical_potentials_from_elements_at_0_K_eV": {"Al": -2.62, "Ga": -1.85}, "in_equilibrium_with": ["the phases into which the crystal would decompose, in its place", "solid ZnAl₂Se₄ from the Materials Project", "solid ZnGa₂Se₄ from the Materials Project"]}, "unpaired_electrons": {"+1": 1, "0": 0}}, "structure": {"cell": {"a": 6.867, "c": 19.354}, "sites": [["Zn", "9b", 0.0057, 0.3154, 0], ["Ga", "3a", 0, 0, 0.1647], ["Al", "3a", 0, 0, 0.5006], ["Se", "3a", 0, 0, 0.2907], ["Se", "3a", 0, 0, 0.6261], ["Se", "3a", 0, 0, 0.9478], ["Se", "9b", 0.0005, 0.3363, 0.127]], "relaxed_in": "r²SCAN", "starting_structure": "a calculated one, made by putting other elements into a structure from the Materials Project or the Crystallography Open Database and relaxing it with the learned potential PET-OMat"}, "ground_state": {"method": "r²SCAN", "program": "our DFT code", "energy_above_hull_meV_per_atom": 22, "magnetic_order": "none"}, "notes_on_the_results": {"notes": ["Aligned by the mean electrostatic potential, HSE06's valence-band top lies 0.32 eV below r²SCAN's, and its conduction-band bottom 0.18 eV above r²SCAN's, whose gap is 2.09 eV with the supercell's settings. Unless it is said below, a deep level stays put while those edges move, so its depth changes by that edge's shift.", "At the level (+1/0) the hole is localised on a single Se (one with 3 Zn neighbours). Its energy is taken from the orbital that it empties, in the distorted cell with that orbital filled, since r²SCAN would spread it out, and moves with the valence-band top from r²SCAN to HSE06. No negative state was found to be stable in the gap (though the crossing (0/−1) lies only 0.30 eV inside the conduction band).", "At a charge of 0, it has 4 Se at 2.41 Å, where Ga had 4 Se at 2.42 Å. At a charge of +1 the defect has the localised hole. 60% of its orbital is on one Se, with 14% in all on two more Se nearby. The first Se's 3 bonds to Zn, of 2.37 Å, lengthen by 0.06 Å. The Se moves 0.37 Å relative to those neighbours.", "At a charge of −2 it or the atoms near it can rearrange, but the best such structure that was found misses being stable by 0.36 eV where it comes nearest: it has 4 Se at 2.40 to 2.43 Å, where Ga had 4 Se at 2.42 Å.", "These energies put the crystal 22 meV per atom above its competing phases of other formulas, which is within the functional's error, so it is taken as level with them, which narrows the chemical potentials' range or fixes them.", "These further numbers aren't settled. The distortion that traps the hole costs 0.45 eV, so that its light would peak at 2.02 eV.", "With the Fermi level less than 0.12 eV above the valence-band top its energy is below zero, so it would form until it had pushed the Fermi level back. When neutral it costs about nothing, so it mixes freely with the host.", "The level (+1/0) lies so near the valence-band top that the charge +1 may not be stable. An electron that might trap itself beside it wasn't sought. Only the nearest neighbours are listed, so longer bonds may be left out. HSE06 often makes so wide a gap too narrow, by a few tenths of an eV or, in the widest, by over 2 eV, so levels may lie further from one edge or both than is given, and one just inside the true gap may be missed. The edges' error also passes into the formation energies of charged states, and of those with a shallow or localised carrier."]}, "run_times": {"this_property": ["Our DFT code, r²SCAN single point (11 atoms, 50 k-points): 6 s on 4 vCPUs (AMD EPYC).", "Our DFT code, HSE06 single point with band energies (11 atoms, 50 k-points, bands at 2 k-points): 2.1 min on 16 vCPUs (Intel Xeon).", "Our DFT code, r²SCAN single point with band energies (11 atoms, 81 k-points, bands at 4 k-points): 8 s on 4 vCPUs (AMD EPYC).", "Our DFT code, r²SCAN DFPT Γ-point phonons, permittivity and Born charges with their ground state (11 atoms, 4×4×4 k-mesh, further k-points of its own for the field's response): 84 s on 16 vCPUs (AMD EPYC).", "pydefect, finite-size charge corrections, 17 runs: 2 to 3 s each on 4 vCPUs, summing to 38 s.", "Its runs, timed or not, include those on the perfect crystal, and any on an element, but not those behind its hull of competing phases."]}}